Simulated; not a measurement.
{"formula": "Co3InB", "space_group": "Pm-3m", "property": "Bader charges", "method": {"name": "r²SCAN, with Bader's analysis of the density", "program": "our DFT code", "known_error": "In our tests on over 100 crystals, our DFT code's and VASP's mean charges of an element differed by 0.01 e in the median, and by about 0.3 e at most, in perchlorates, where our DFT code's match a calculation with all the electrons."}, "notes": ["Sites are numbered by element in the order of the structure's list, and are given only where an element's atoms differ by 0.05 e or more.", "A range is over the atoms of one site, which the magnetic order or its distortion makes unlike.", "A Bader charge is not an oxidation state: in a salt it's usually smaller, and in an alloy it also counts how the atoms share the space.", "Our own script averages the atoms' charges, and gives any maximum of the density on a bond between two like atoms of a non-metal or metalloid to those atoms.", "Electrons between the atoms, as in an electride, count as an atom's unless the density has a maximum there.", "The remaining notes are on the crystal's structure and ground state.", "r²SCAN puts the magnetic metals Cr, Fe and Co too low in energy beside many of their compounds, so one that has been made can seem unstable, most of all where that element is among its competing phases.", "r²SCAN can give a metal moments that are too large, or that the real one lacks, and can choose the wrong order."], "caution": "The crystal's structure or ground state is in some doubt; see the notes after the results.", "structure": {"cell": {"a": 3.864}, "sites": [["Co", "3c", 0, 0.5, 0.5], ["In", "1a", 0, 0, 0], ["B", "1b", 0.5, 0.5, 0.5]], "relaxed_in": "r²SCAN", "starting_structure": "a calculated one from the Alexandria database"}, "values": {"mean_charges_e": {"Co": -0.01, "In": 0.57, "B": -0.53}, "charges_of_unlike_sites_e": {"Co": {"from": -0.1, "to": 0.03}}, "mean_basin_volumes_Å3": {"Co": 11.6, "In": 15.4, "B": 7.5}}, "ground_state": {"method": "r²SCAN", "program": "our DFT code", "energy_above_hull_meV_per_atom": 149, "magnetic_order": "antiferromagnetic", "kind_of_order_is_decided_in_this_method": false}, "notes_on_the_results": {"notes": ["The remaining notes are on the crystal's structure and ground state.", "The magnetic order is undecided, since the lowest states are too close to rank with confidence.", "In its magnetic order, a distortion strains the crystal by up to 0.8%, which is averaged out in the structure that is given."]}, "run_times": {"this_property": ["Our DFT code, r²SCAN single point with Bader charges (10 atoms, 1,024 k-points, spin-polarised): 13 s on 16 vCPUs (AMD EPYC)."]}}